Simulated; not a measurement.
{"material": "amorphous As₃₆Ge₁₁Se₅₃", "family": "selector and phase-change alloys", "design": {"base": "Se", "second": "Ge", "second_percent": 11, "third": "As", "third_percent": 36, "fourth": null, "fourth_percent": 0}, "nominal_atomic_percent": {"As": 36.0, "Ge": 11.0, "Se": 53.0}, "method": "One cell of this glass, which learned potentials quenched from the melt and DFT then relaxed. One cell's values scatter about the glass's. The melts were cooled under a load, which was chosen to bring six trial glasses near their measured densities. So fast a quench leaves more disorder than a real glass has, and the composition may really crystallise or unmix. VASP then calculated the cells in r²SCAN+rVV10 at one k-point, without spin. A cell counts as relaxed if no force is over 0.15 eV/Å. A learned potential proposes how the ions follow a strain or a field, and directions in which it slides are pinned. That can leave one cell's modulus a fifth too high. The moduli are Voigt's averages, an upper bound. Neighbours are counted within 0.4 Å of the sum of their covalent radii but not across four-membered rings, and their means are over the atoms. The mean bond length averages each kind of bond's median. The formation energy is from the elements' crystals and molecules, whose runs had their own cutoff and k-meshes, with no correction. The electrons' responses are plain r²SCAN's. The spectrum is of independent electrons on a finer mesh, with the empty bands raised by HSE06's shift. Tauc's line is fitted where α is 100,000 to 400,000 per cm. The index is at 1550 nm, from that spectrum alone. The index leaves out the defects' absorption, below the Tauc gap or under 0.25 eV in r²SCAN. A nearly gapless cell's index can be a fifth from the others'.", "check_against_measurements": {"summary": "Against measurements on chalcogenide films and glasses, this method's mean error, and its root-mean-square error in a change, were: density 3% low and 4% (32 cases, and 1 with no value); Young's modulus 14% low and 20% (32 cases); index 7% high and 11% (18 cases); dielectric constant κ 4% high and 24% (8 cases, and 2 with no value); Tauc gap 22% low and 29% (27 cases). Over amorphous materials of all sorts, they were 1% high and 2% for 50 bond lengths, and 1% high and 13% for 53 coordination numbers. Between like materials the Tauc gap did no better than predicting no change. There were too few cases to judge dielectric constant κ. No formation energy or thermal conductivity was compared.", "properties": {"density": {"bar": "met", "least_change_taken_as_resolved": "10%"}, "Young's modulus": {"bar": "missed, with an error in a change of 20%, against a bar of 13% and 44% for predicting no change", "least_change_taken_as_resolved": "22%"}, "refractive index": {"bar": "missed, with an error in a change of 11%, against a bar of 3.5% and 22% for predicting no change", "least_change_taken_as_resolved": "13%"}, "mean bond length": {"bar": "missed, with an error in a change of 2.7% among films, against a bar of 2% and 22% for predicting no change", "least_change_taken_as_resolved": "4%"}, "mean coordination number": {"bar": "missed, with an error in a change of 13% (15% among films), against a bar of 10% and 69% for predicting no change", "least_change_taken_as_resolved": "17%"}}, "failed": {"Tauc gap, between like materials": "an error in a change of 29%, against a bar of 9% and 24% for predicting no change"}}, "atoms_in_the_cell": {"As": 36, "Ge": 11, "Se": 53}, "density_g_per_cm3": 4.316, "youngs_modulus_gpa": 13.616, "mean_coordination": 2.58, "mean_bond_length_angstrom": 2.42, "formation_energy_ev_per_atom": -0.09, "bulk_modulus_gpa": 11.692, "shear_modulus_gpa": 5.213, "failures": [], "structure_from_the_learned_potential": {"cubic_cell_side_angstrom": 14.347, "positions_angstrom": {"As": [[12.621, 10.668, 6.006], [11.414, 1.12, 0.822], [8.795, 0.966, 12.185], [4.352, 10.053, 0.609], [3.617, 12.213, 1.534], [7.261, 3.451, 6.605], [3.473, 5.93, 13.79], [10.82, 6.709, 3.293], [4.592, 4.64, 1.3], [11.861, 11.181, 14.175], [13.401, 8.308, 5.782], [2.313, 13.062, 13.134], [3.183, 12.151, 9.841], [10.284, 7.965, 5.368], [9.13, 1.783, 0.158], [12.687, 6.79, 11.921], [2.565, 11.272, 3.562], [2.123, 9.018, 8.095], [13.207, 7.931, 8.238], [11.864, 0.222, 8.161], [9.247, 12.704, 7.999], [9.332, 4.398, 5.64], [2.111, 1.137, 13.693], [12.518, 0.65, 12.995], [13.665, 10.22, 2.478], [8.535, 5.712, 3.726], [5.114, 7.728, 9.428], [3.512, 1.144, 7.788], [8.271, 12.479, 0.492], [5.984, 5.6, 6.555], [5.491, 12.574, 3.176], [5.044, 10.775, 12.628], [1.624, 9.182, 2.606], [6.123, 10.933, 8.389], [10.996, 1.74, 11.336], [11.211, 12.942, 12.548]], "Ge": [[6.321, 14.337, 8.763], [13.575, 2.052, 6.335], [6.751, 6.867, 0.352], [2.57, 2.116, 2.275], [9.57, 8.025, 12.968], [1.299, 4.732, 11.379], [0.034, 4.593, 8.583], [4.185, 2.509, 5.785], [11.735, 10.016, 10.668], [11.879, 3.259, 3.401], [8.8, 4.57, 12.515]], "Se": [[14.186, 0.075, 7.475], [9.681, 10.13, 11.883], [0.152, 5.834, 13.159], [4.762, 10.635, 4.409], [6.887, 12.461, 10.131], [2.391, 4.485, 2.268], [3.131, 10.149, 11.254], [5.36, 7.072, 12.798], [6.301, 2.272, 4.766], [5.336, 6.772, 2.254], [1.878, 11.404, 7.919], [2.749, 1.143, 4.416], [8.686, 6.606, 11.299], [7.747, 0.287, 1.403], [12.497, 5.33, 4.346], [7.558, 2.893, 11.419], [4.681, 13.158, 12.718], [13.268, 1.449, 4.092], [1.521, 13.544, 10.869], [8.207, 8.719, 0.435], [7.699, 11.514, 6.597], [2.127, 9.265, 0.257], [5.001, 1.778, 9.58], [7.18, 9.004, 9.354], [12.4, 12.284, 10.528], [11.594, 2.562, 7.52], [4.333, 8.425, 7.251], [3.803, 4.861, 5.872], [4.156, 1.442, 0.637], [1.439, 8.37, 5.863], [9.645, 2.665, 4.017], [0.808, 3.789, 6.495], [13.935, 11.916, 0.77], [1.679, 6.061, 9.441], [10.496, 12.373, 1.446], [10.645, 10.224, 4.695], [0.762, 0.924, 1.346], [4.87, 13.655, 6.995], [11.093, 3.911, 12.347], [5.952, 5.513, 8.958], [3.366, 4.061, 12.268], [8.433, 0.657, 7.993], [11.084, 8.979, 8.628], [12.293, 5.7, 8.377], [10.847, 13.394, 6.303], [8.032, 4.845, 0.43], [13.618, 9.037, 11.691], [0.087, 2.97, 10.338], [11.494, 7.144, 14.0], [13.794, 11.815, 4.269], [7.267, 11.226, 2.295], [7.99, 7.872, 4.699], [12.087, 3.453, 1.071]]}}, "structure_relaxed_by_dft": {"cubic_cell_side_angstrom": 14.35, "positions_angstrom": {"As": [[12.572, 10.703, 6.147], [11.371, 1.088, 0.864], [8.837, 0.898, 12.157], [4.284, 10.074, 0.645], [3.51, 12.268, 1.515], [7.37, 3.477, 6.692], [3.512, 5.902, 13.854], [10.797, 6.75, 3.231], [4.632, 4.642, 1.381], [11.82, 11.178, 14.326], [13.359, 8.332, 5.853], [2.284, 13.078, 13.071], [3.162, 12.099, 9.833], [10.215, 7.961, 5.318], [9.109, 1.773, 0.135], [12.805, 6.766, 11.867], [2.57, 11.307, 3.586], [2.124, 9.007, 8.131], [13.199, 7.875, 8.276], [11.874, 0.146, 8.135], [9.228, 12.685, 7.976], [9.445, 4.469, 5.7], [2.056, 1.164, 13.643], [12.518, 0.606, 13.063], [13.65, 10.257, 2.591], [8.579, 5.651, 3.706], [5.067, 7.711, 9.455], [3.459, 1.22, 7.754], [8.27, 12.595, 0.425], [6.057, 5.639, 6.604], [5.464, 12.643, 3.073], [4.971, 10.722, 12.632], [1.611, 9.196, 2.655], [6.099, 10.928, 8.395], [11.034, 1.681, 11.338], [11.216, 12.892, 12.611]], "Ge": [[6.296, 14.35, 8.748], [13.616, 2.053, 6.321], [6.779, 6.867, 0.335], [2.557, 2.143, 2.268], [9.597, 7.944, 12.924], [1.351, 4.727, 11.424], [0.018, 4.559, 8.616], [4.262, 2.538, 5.762], [11.757, 9.997, 10.707], [11.946, 3.329, 3.367], [8.793, 4.511, 12.43]], "Se": [[14.196, 0.037, 7.432], [9.685, 10.085, 11.893], [0.241, 5.876, 13.195], [4.808, 10.735, 4.404], [6.905, 12.473, 10.111], [2.405, 4.525, 2.343], [3.0, 10.138, 11.31], [5.3, 7.214, 12.853], [6.433, 2.248, 4.872], [5.432, 6.768, 2.297], [1.801, 11.375, 7.932], [2.905, 1.11, 4.358], [8.633, 6.573, 11.252], [7.687, 0.341, 1.426], [12.574, 5.411, 4.258], [7.61, 2.799, 11.298], [4.673, 13.133, 12.715], [13.388, 1.543, 4.038], [1.603, 13.68, 10.792], [8.351, 8.618, 0.479], [7.65, 11.508, 6.582], [2.024, 9.338, 0.29], [4.94, 1.753, 9.587], [7.136, 8.997, 9.397], [12.517, 12.243, 10.651], [11.64, 2.513, 7.546], [4.34, 8.451, 7.269], [3.948, 4.915, 5.751], [4.113, 1.509, 0.57], [1.401, 8.309, 5.919], [9.742, 2.713, 4.088], [0.88, 3.752, 6.557], [13.896, 11.937, 0.865], [1.6, 6.1, 9.489], [10.433, 12.481, 1.501], [10.65, 10.238, 4.74], [0.729, 0.983, 1.338], [4.794, 13.668, 7.022], [11.105, 3.901, 12.249], [5.871, 5.482, 8.998], [3.436, 4.063, 12.285], [8.417, 0.639, 7.945], [11.086, 8.944, 8.675], [12.283, 5.635, 8.267], [10.823, 13.393, 6.255], [7.918, 4.759, 0.31], [13.648, 9.046, 11.751], [0.102, 2.967, 10.401], [11.514, 6.999, 13.907], [13.823, 11.808, 4.431], [7.074, 11.209, 2.007], [7.972, 7.919, 4.443], [12.011, 3.464, 1.025]]}}, "run_times": ["melt and quench on a learned NEP in LAMMPS, and an anneal on PET-MAD-S 1.6, 6 runs (100 atoms): 1,006 to 1,145 s each on 4 vCPUs (AMD EPYC).", "r²SCAN+rVV10 relaxation in VASP, 6 runs (100 atoms): 427 to 1,272 s each on 16 vCPUs (AMD EPYC, Intel Xeon).", "r²SCAN response to a field in VASP, 4 runs (100 atoms): 1,973 to 3,527 s each on 16 vCPUs (AMD EPYC).", "r²SCAN+rVV10 force constants in VASP, 4 runs (100 atoms): 603 to 709 s each on 16 vCPUs (AMD EPYC, Intel Xeon).", "r²SCAN+rVV10 elastic constants in VASP, 6 runs (100 atoms): 716 to 1,679 s each on 16 vCPUs (AMD EPYC, Intel Xeon).", "HSE06 levels in VASP, 4 runs (100 atoms): 214 to 267 s each on 16 vCPUs (AMD EPYC, Intel Xeon).", "r²SCAN optical spectrum in VASP, 4 runs (100 atoms): 646 to 1,584 s each on 16 vCPUs (AMD EPYC, Intel Xeon)."]}